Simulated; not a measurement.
{"title": "the first reaction of Br₂ near the Ge–Ge back bond of (*Ge)GeF₃, on Ge(100)-(2×1), with one F on each dimer atom (after 2 F₂)", "sort": "an etchant's first reaction at a bond", "process": "chemical etching, by neutral molecules or atoms in a vacuum, with no ions, light or solvent", "equation": "the surface + Br₂(g) → Br (on a further Ge46 and a further Ge53) + Br (on the site's own Ge49), with the surface's Ge46–Ge53 parted", "notation": "A star marks an atom that is bound to the rest of the solid, a dot a dangling bond, and (g) one molecule or atom in the gas.", "surface": "Ge(100)-(2×1), with one F on each dimer atom. It was made from the H-ended face, with F in place of each H. The surface had already been through (*Ge)₂(*GeF)GeF + F₂(g) → (*Ge)₂GeF₂ + *GeF₂. Then came (*Ge)₂GeF₂ + F₂(g) → (*Ge)GeF₃ + *GeF. Each earlier step gave the lowest such product that a search found, whatever its barrier. F84 also leans on Ge49, at 2.2 Å, which the site's formula leaves out.", "molecules": ["Br₂, bromine"], "method": {"slab": "The slab was cut from the bulk crystal, with 7 atomic layers and an H-capped back. The lowest 2 layers and their H are held. For this record DFT relaxed all but the 32 held atoms of the slab's 84 (Ge₅₆H₁₆F₁₂), in a periodic cell of 11.31 by 11.31 Å at 90° (1.28 nm²) that is 27.5 Å high. The cell's sides and the held atoms' places were set beforehand, with our DFT code, another plane-wave PAW code.", "dft": "Plane-wave PAW DFT in VASP 6.6.1, with a cutoff of 500 eV, a 2×2 mesh of k-points shifted from Γ by 0.5 and 0.5 of a step, Gaussian smearing of 0.01 eV and a dipole correction. Each gas is one molecule in a box, at the same cutoff. The PAW datasets are VASP's Br_GW, F_GW_new, Ge_GW, Ge_d and H_GW, whose projectors are applied in real space on slabs. Of an element's two, the one with the d shell as valence is for its atoms in the bonds that the search named, those that leave, those bound to N, O or F before the step, and a gas's. Structures were converged on r²SCAN+rVV10's own forces, to 0.045 eV/Å unless a doubt says otherwise, by our optimiser, in which a learned potential only chooses the next point. Each energy is then a single point from a fresh start, with its total moment held at a whole number. Where a closed shell on a slab had orbitals that polarise easily, or a narrow gap, a start with opposed moments was tried too, and a triplet if that won, if the gap was narrow or, in r²SCAN+rVV10, if one atom had filled and empty levels close together. A molecule with a small gap was tried at other total moments. Other methods began from r²SCAN+rVV10's moments, and on a slab kept an open shell's total. The lowest state is given, and that search can miss a lower one. The values in HSE06-D3(BJ), rev-vdW-DF2 and RPBE are such single points on r²SCAN+rVV10's structures, and not those methods' own minima or saddles. RPBE has no dispersion term, so can put a state that dispersion binds, as it does a large adsorbed molecule, far too high. Short launches in RPBE start each run, seed its spins, and print the charges of r²SCAN+rVV10's orbitals, which they then hold still. Their energies and forces, of which VASP can warn, aren't used. HSE06's exact exchange is on VASP's coarser grid (PRECFOCK = Fast), which by an estimate puts about 1% of such cases off by 0.02 to 0.05 eV, or over 10% of a small value.", "search": "Paths were searched with the potential PET-MAD (PET-MAD-S 1.6, learned from r²SCAN without spin), with D3(BJ) added. From 3 choices of reacting atoms it relaxed 95 poses with the bonds half made, tried to climb from 16 of them to saddles, and drove the bonds from 10 other starts, and found 11 paths, repeats included. The choices were of these sorts: end on; side on. 4 of the lowest paths were then tried in DFT. The record gives one that runs downhill from the gas if there is one, and otherwise the lowest, preferring those without side reactions. Each saddle has a negative curvature in DFT, and was followed down on both sides. A lower path, or another reaction altogether, may exist. Any barrier between the gas and the path's start wasn't searched for in DFT. Beside those counts, a second search from 36 new starts, with another learned potential, offered DFT no further path. Paths that begin after some other reaction were refused.", "zero_point_terms": "They are harmonic, from the vibrations of 11 atoms at and around the reacting bonds, with all the others held. DFT's are from central differences of 0.03 Å, which soften the turning of an X–H, so that a free H₂'s or HF's reads up to about 200i cm⁻¹. "}, "known_errors": ["Where 17 saddles from the same search were set against experiments, mostly for small molecules on silicon and metals, r²SCAN+rVV10's energy from the gas was off by 0.38 eV on average (70% of their mean size), and too low in 16. Against seven measured activation energies of eliminations from silanes, halodisilanes and germanes in the gas, r²SCAN+rVV10 with zero-point terms was off by 0.18 eV on average (8%), and missed our mark on the changes between like reactions (0.28 eV off, or about 100% of their mean size). On those molecules ωB97M-V (7%) and CCSD(T) (5%) met our marks. The highest step of one atom's removal didn't predict the measured activation energies of eight whole etches of Si and SiO₂, and missed our mark. Three of those, all by halogens or their atoms, had a stage for which no path to a stable product was found, and the other five were off by 0.8 eV on average (about 80%). These checks, and any counts of repeated searches, are from calculations in our DFT code, another code. The quickest 26 of 28 steps that were searched afresh in both codes had the same sort of outcome, though in one a search found only a part of the path. Their r²SCAN+rVV10 barriers and other energies differed by a mean 0.018 eV (under 2%), and by at most 0.05 eV but for two reaction energies (0.13 and 0.28 eV), whose searches probably found different products. The other 2 weren't compared.", "In a random 44 steps with a whole barrier, a harder search from another seed moved that by a mean 0.04 eV (3%), and lowered no highest saddle by over 0.05 eV, but in two it found only a barrier 0.3 or 0.5 eV (5 or 48%) higher. Of eight with a partial or stray path, it lowered one by 1.05 eV (75% of those barriers' mean). Of 11 with no barrier, it gave a saddle in one. ", "Energies are electronic ones, extrapolated to no smearing, with no zero-point, thermal or entropy terms and no spin–orbit coupling. They hold for this slab and coverage, and the slab's size wasn't varied for this case.", "A surface that earlier steps prepared may not be in its lowest form. ", "Only this bond was searched, so the etchant may react more easily at another. "], "doubts": ["Some of these results are doubtful; see the notes after them."], "reacting_bonds": {"mechanism_searched": "A search for the cleavage of just this bond found no path from the whole etchant and surface. So this one asked only for one Br–Br bond's parting beside it, and the equation tells what followed.", "how_the_search_began": "side on", "bonds_to_break": ["Br85–Br86"], "pairs_that_the_search_drew_together": ["Ge49–Br85", "Ge41–Br86"], "bonds_free_to_break_or_stay": ["Ge49–Ge41"]}, "outcome": "One saddle was found on the path.", "values": [{"quantity": "barrier", "definition": "The energy of the saddle less that of the adsorbed complex. The path itself starts 0.06 eV above the latter, and no barrier between those two was calculated.", "eV": {"r²SCAN+rVV10": 0.26, "HSE06-D3(BJ)": 0.35, "rev-vdW-DF2": 0.14, "RPBE": 0.73}, "agreement": "The slab's 3 methods with dispersion span 0.21 eV, or 81% of r²SCAN+rVV10's value.", "zero_point_term_to_add_eV": {"r²SCAN+rVV10": -0.01}}, {"quantity": "saddle's energy from the gas", "definition": "The energy of the saddle less that of the reactants apart. It's negative where the saddle lies below the gas's level.", "eV": {"r²SCAN+rVV10": -0.04, "HSE06-D3(BJ)": 0.06, "rev-vdW-DF2": -0.1, "RPBE": 0.91}, "agreement": "The slab's 3 methods with dispersion disagree on the sign, and span 0.16 eV. RPBE, without dispersion, has the opposite sign to r²SCAN+rVV10.", "zero_point_term_to_add_eV": {"r²SCAN+rVV10": 0.0}}, {"quantity": "reverse barrier", "definition": "The energy of the saddle less that of the path's end.", "eV": {"r²SCAN+rVV10": 0.88, "HSE06-D3(BJ)": 0.76, "rev-vdW-DF2": 0.7, "RPBE": 0.53}, "agreement": "The slab's 3 methods with dispersion span 0.18 eV, or 20% of r²SCAN+rVV10's value.", "zero_point_term_to_add_eV": {"r²SCAN+rVV10": -0.01}}, {"quantity": "largest rise", "definition": "Each method's own largest rise from one state to a later one, between the reactants and the products, among the states that it calculated. In r²SCAN+rVV10 it's from the adsorbed complex to the saddle.", "eV": {"r²SCAN+rVV10": 0.26, "HSE06-D3(BJ)": 0.35, "rev-vdW-DF2": 0.14, "RPBE": 0.91}, "agreement": "The slab's 3 methods with dispersion span 0.21 eV, or 81% of r²SCAN+rVV10's value.", "zero_point_term_to_add_eV": {"r²SCAN+rVV10": -0.01}}, {"quantity": "adsorption energy", "definition": "The energy of the adsorbed complex less that of the reactants apart. It's negative where the gas binds, before it reacts. Only places near the reacting sites were searched.", "eV": {"r²SCAN+rVV10": -0.3, "HSE06-D3(BJ)": -0.3, "rev-vdW-DF2": -0.24, "RPBE": 0.17}, "agreement": "The slab's 3 methods with dispersion agree on the sign, and span 0.06 eV, or 20% of r²SCAN+rVV10's value. RPBE, without dispersion, has the opposite sign to r²SCAN+rVV10.", "zero_point_term_to_add_eV": {"r²SCAN+rVV10": 0.01}}, {"quantity": "reaction energy", "definition": "The energy of the path's end less that of the reactants apart. It's negative where the step releases energy. The product is the minimum in which this path ends, and may not be the lowest.", "eV": {"r²SCAN+rVV10": -0.92, "HSE06-D3(BJ)": -0.7, "rev-vdW-DF2": -0.8, "RPBE": 0.38}, "agreement": "The slab's 3 methods with dispersion agree on the sign, and span 0.22 eV, or 24% of r²SCAN+rVV10's value. RPBE, without dispersion, has the opposite sign to r²SCAN+rVV10.", "zero_point_term_to_add_eV": {"r²SCAN+rVV10": 0.01}}], "rate_constants": {"about": "log₁₀ of rates in s⁻¹ over one saddle at one site, by harmonic transition-state theory. Each takes its method's energies, and r²SCAN+rVV10's quantum vibrations of the atoms that the zero-point terms cover, with those under 50 cm⁻¹ raised to that. The spread is that of the methods with dispersion. It isn't the whole error, since tunnelling, other paths, anharmonic motion and the other atoms' entropy are left out. None is given where a barrier is too low for the theory, or from a molecule that the method binds by under 3kT. They haven't been checked against measurements, and aren't rates of growth or etching.", "tables": [{"of": "From the gas over the saddle. It's for a free site and an ideal gas at 1 Torr, and holds while adsorbed molecules mostly desorb again. None is given where they would mostly fill the site.", "rates": [{"celsius": 25, "log10_per_second": {"r²SCAN+rVV10": 1.9, "HSE06-D3(BJ)": 0.2, "rev-vdW-DF2": 2.9, "RPBE": -14.2}, "spread_in_decades": 2.7}, {"celsius": 250, "log10_per_second": {"r²SCAN+rVV10": 1.9, "HSE06-D3(BJ)": 0.9, "rev-vdW-DF2": 2.5, "RPBE": -7.2}, "spread_in_decades": 1.6}, {"celsius": 600, "log10_per_second": {"r²SCAN+rVV10": 2.1, "HSE06-D3(BJ)": 1.5, "rev-vdW-DF2": 2.4, "RPBE": -3.4}, "spread_in_decades": 0.9}]}, {"of": "From the adsorbed complex over the saddle. The molecule can desorb instead, so this doesn't rank gases by how readily they react.", "rates": [{"celsius": 25, "log10_per_second": {"r²SCAN+rVV10": 7.8, "HSE06-D3(BJ)": 6.2, "rev-vdW-DF2": 9.7, "RPBE": null}, "spread_in_decades": 3.5}, {"celsius": 250, "log10_per_second": {"r²SCAN+rVV10": 9.6, "HSE06-D3(BJ)": 8.7, "rev-vdW-DF2": 10.7, "RPBE": null}, "spread_in_decades": 2.0}, {"celsius": 600, "log10_per_second": {"r²SCAN+rVV10": 10.6, "HSE06-D3(BJ)": 10.0, "rev-vdW-DF2": 11.3, "RPBE": null}, "spread_in_decades": 1.3}]}, {"of": "Backwards from the path's end over the saddle. ", "rates": [{"celsius": 25, "log10_per_second": {"r²SCAN+rVV10": -1.8, "HSE06-D3(BJ)": 0.2, "rev-vdW-DF2": 1.3, "RPBE": 4.2}, "spread_in_decades": 3.1}, {"celsius": 250, "log10_per_second": {"r²SCAN+rVV10": 4.6, "HSE06-D3(BJ)": 5.8, "rev-vdW-DF2": 6.4, "RPBE": 8.0}, "spread_in_decades": 1.8}, {"celsius": 600, "log10_per_second": {"r²SCAN+rVV10": 8.0, "HSE06-D3(BJ)": 8.7, "rev-vdW-DF2": 9.1, "RPBE": 10.1}, "spread_in_decades": 1.1}]}]}, "states": {"about": "All of these are r²SCAN+rVV10's, unless a key names another method. An atom's number is its place in the cell, and a bonded neighbour is any atom within about 1.3 times the sum of the covalent radii, which at a saddle can be a mere contact. Energies count from the surface before the step, with any arriving gas far away. An imaginary wavenumber is from DFT's curvature along a direction that the optimiser's model gave, so its size is roughly a lower limit. A slab's gap and edges are those of the whole thin slab at its k-points, surface states and underside included, so they aren't the material's own. Those points omit Γ, so they can overstate even the slab's gap, and serve only to compare states. Where a molecule has no bound empty level, its LUMO is a state of its box. The dipole is the whole cell's, and is positive where its positive end is on top. Bader's charges are left out where their basins were doubtful, and on a slab with covalent bonds between like atoms, where their signs can mislead. Hirshfeld's are on another scale, and are usually several times smaller. ", "in_order": [{"state": "the surface before the step", "is": "a minimum", "lengths_Å": {"Ge49–Ge41": 2.43}, "bonded_neighbours_Å": {"Ge41": "Ge49 2.43, Ge56 2.44, Ge36 2.45, Ge33 2.46", "Ge49": "F73 1.70, F81 1.77, F83 1.78, F84 2.22, Ge41 2.43"}, "hirshfeld_charges_e": {"Ge41": 0.01, "Ge49": 0.5}, "gap_eV": {"r²SCAN+rVV10": 1.44, "HSE06-D3(BJ)": 1.82}, "band_edges_from_the_vacuum_eV": {"r²SCAN+rVV10": {"highest_filled": -7.5, "lowest_empty": -6.06}, "HSE06-D3(BJ)": {"highest_filled": -7.82, "lowest_empty": -5.99}}, "dipole_e_Å": -1.9}, {"state": "the arriving gas", "is": "a molecule of Br₂", "lengths_Å": {"Br85–Br86": 2.29}, "bonded_neighbours_Å": {"Br85": "Br86 2.29", "Br86": "Br85 2.29"}, "hirshfeld_charges_e": {"Br85": 0.0, "Br86": 0.0}, "homo_lumo_gap_eV": {"r²SCAN+rVV10": 2.64, "HSE06-D3(BJ)": 3.7}}, {"state": "the adsorbed complex", "is": "a minimum off the path, the lowest that was found with the gas whole, which may lie at another site", "energy_eV": -0.3, "lengths_Å": {"Br85–Br86": 2.29, "Br85–F82": 2.85, "Br85–F83": 3.29}, "bonded_neighbours_Å": {"F82": "Ge52 1.72", "F83": "Ge49 1.78", "Br85": "Br86 2.29", "Br86": "Br85 2.29"}, "hirshfeld_charges_e": {"F82": -0.2, "F83": -0.19, "Br85": 0.04, "Br86": 0.01}, "gap_eV": {"r²SCAN+rVV10": 1.34, "HSE06-D3(BJ)": 1.81}, "dipole_e_Å": -1.8}, {"state": "the path's start", "is": "a minimum", "energy_eV": -0.24, "lengths_Å": {"Br85–Br86": 2.29, "Ge49–Br85": 4.31, "Ge41–Br86": 3.48, "Ge49–Ge41": 2.43}}, {"state": "the saddle", "is": "a saddle", "energy_eV": -0.04, "lengths_Å": {"Br85–Br86": 2.36, "Ge49–Br85": 3.09, "Ge41–Br86": 3.43, "Ge49–Ge41": 2.48}, "bonded_neighbours_Å": {"Ge41": "Ge56 2.44, Ge49 2.48, Ge33 2.49, Ge36 2.50", "Ge49": "F73 1.71, F81 1.76, F83 1.81, F84 2.31, Ge41 2.48", "Br85": "Br86 2.36", "Br86": "Br85 2.36, Ge46 2.91"}, "hirshfeld_charges_e": {"Ge41": 0.02, "Ge49": 0.45, "Br85": 0.1, "Br86": 0.07}, "gap_eV": {"r²SCAN+rVV10": 1.04, "HSE06-D3(BJ)": 1.51}, "dipole_e_Å": -1.66, "other_bonds_since_the_reactants": "Ge46–Br86 formed"}, {"state": "the path's end", "is": "a minimum", "energy_eV": -0.92, "lengths_Å": {"Br85–Br86": 3.43, "Ge49–Br85": 2.33, "Ge41–Br86": 4.24, "Ge49–Ge41": 2.5}, "bonded_neighbours_Å": {"Ge41": "Ge56 2.44, Ge36 2.46, Ge33 2.46, Ge49 2.50", "Ge49": "F73 1.76, F81 1.77, F83 1.94, F84 2.25, Br85 2.33, Ge41 2.50", "Br85": "Ge49 2.33", "Br86": "Ge53 2.45, Ge46 2.52"}, "hirshfeld_charges_e": {"Ge41": 0.0, "Ge49": 0.42, "Br85": -0.09, "Br86": 0.1}, "gap_eV": {"r²SCAN+rVV10": 1.34, "HSE06-D3(BJ)": 1.74}, "dipole_e_Å": -1.85, "other_bonds_since_the_reactants": "Ge46–Br86 and Ge53–Br86 formed, and Ge46–Ge53 parted"}]}, "structures": {"about": "Positions in Å of the reacting groups and the atoms that hold them, with the vacuum along +z. The minima and saddles are r²SCAN+rVV10's. The slab is periodic in its plane, so two bonded atoms may be printed a cell apart.", "the path's start": "Ge33 2.82 5.67 12.76; Ge36 5.68 2.84 12.58; Ge41 4.18 4.08 14.09; Ge46 1.33 7.12 14.12; Ge49 5.63 4.71 15.95; Ge53 -0.62 6.20 15.32; Ge56 3.29 2.14 15.28; F73 5.65 5.69 17.35; F81 5.72 3.10 16.65; F83 7.34 4.77 15.44; F84 5.73 6.66 14.89; Br85 2.60 5.06 19.00; Br86 2.53 5.58 16.77", "the saddle": "Ge33 2.83 5.67 12.77; Ge36 5.66 2.87 12.64; Ge41 4.15 4.11 14.19; Ge46 1.35 7.11 14.15; Ge49 5.69 4.66 16.05; Ge53 -0.69 6.18 15.34; Ge56 3.25 2.12 15.29; F73 6.36 5.70 17.24; F81 5.82 3.04 16.74; F83 7.24 4.54 15.11; F84 5.72 6.62 14.84; Br85 3.59 4.99 18.30; Br86 2.19 5.69 16.54", "the path's end": "Ge33 2.95 5.59 12.71; Ge36 5.63 2.84 12.60; Ge41 4.32 4.18 14.19; Ge46 1.64 7.25 13.94; Ge49 5.75 4.87 16.13; Ge53 -1.38 5.94 15.86; Ge56 3.29 2.28 15.31; F73 7.09 5.76 16.84; F81 5.84 3.21 16.73; F83 7.13 4.42 14.86; F84 5.70 6.72 14.83; Br85 4.15 5.79 17.55; Br86 1.05 6.08 16.10"}, "notes_on_the_results": {"doubts": ["By the path's end, Ge46–Ge53 parted too. The search didn't ask for that, and the energies include it."]}, "run_times": ["r²SCAN+rVV10 relaxation in VASP, with the learned potential PET-MAD choosing the steps (80 atoms): 1,267 s on 16 vCPUs (AMD EPYC).", "r²SCAN+rVV10 single point in VASP, after a rough start in RPBE, 20 runs (80 to 86 atoms): 307 to 2,300 s each on 32 vCPUs (AMD EPYC, Intel Xeon).", "search for the lowest product with the learned potential PET-MAD and D3(BJ), 3 runs (82 to 86 atoms): 157 to 358 s each on 16 vCPUs (AMD EPYC).", "r²SCAN+rVV10 relaxation in VASP, with the learned potential PET-MAD choosing the steps, 16 runs (80 to 86 atoms): 490 to 1,524 s each on 32 vCPUs (AMD EPYC, Intel Xeon).", "r²SCAN+rVV10 relaxation of a molecule in VASP, with the learned potential PET-MAD choosing the steps, 4 runs (2 to 5 atoms): 123 to 223 s each on 8 vCPUs (AMD EPYC, Intel Xeon).", "r²SCAN+rVV10 single point of a molecule in VASP, after a rough start in RPBE, 4 runs (2 to 5 atoms): 95 to 199 s each on 8 vCPUs (AMD EPYC, Intel Xeon).", "relaxations with the learned potential PET-MAD and D3(BJ) (84 atoms): 218 s on 8 vCPUs (AMD EPYC).", "search for the step's paths with the learned potential PET-MAD and D3(BJ), 2 runs (86 atoms): 1,556 to 2,179 s each on 16 vCPUs (Intel Xeon).", "starts for a second search with the learned potential PET-MAD and D3(BJ), 2 runs (86 atoms): 207 to 223 s each on 8 vCPUs (AMD EPYC).", "searches for saddles and their ends with a learned potential, and not DFT, 2 runs (86 atoms): 54 to 59 s each on one shared H100.", "r²SCAN+rVV10 search for saddles and their ends in VASP, with the learned potential PET-MAD choosing the steps, 2 runs (86 atoms): 7,883 to 50,811 s each on 32 vCPUs (AMD EPYC).", "first guesses at the step's saddles with the learned potential PET-MAD and D3(BJ) (86 atoms): 266 s on 16 vCPUs (AMD EPYC).", "relaxations with a learned potential, and not DFT (81 atoms): 5 s on one shared H100.", "checks of the proposed structures with the learned potential PET-MAD and D3(BJ) (86 atoms): 30 s on 8 vCPUs (Intel Xeon).", "rev-vdW-DF2 single point of a molecule in VASP, after a rough start in RPBE, 2 runs (2 to 5 atoms): 79 to 129 s each on 8 vCPUs (Intel Xeon).", "RPBE single point of a molecule in VASP, after a rough start in RPBE, 2 runs (2 to 5 atoms): 35 to 41 s each on 8 vCPUs (AMD EPYC, Intel Xeon).", "HSE06-D3(BJ) single point of a molecule in VASP, after a rough start in RPBE, 2 runs (2 to 5 atoms): 52 to 54 s each on 8 vCPUs (Intel Xeon).", "rev-vdW-DF2 single point in VASP, after a rough start in RPBE, 7 runs (81 to 86 atoms): 348 to 1,244 s each on 16 vCPUs (AMD EPYC, Intel Xeon).", "RPBE single point in VASP, after a rough start in RPBE, 7 runs (81 to 86 atoms): 208 to 525 s each on 16 vCPUs (AMD EPYC, Intel Xeon).", "HSE06-D3(BJ) single point in VASP, after a rough start in RPBE, 7 runs (81 to 86 atoms): 1,620 to 7,300 s each on 32 vCPUs (AMD EPYC, Intel Xeon).", "r²SCAN+rVV10 force constants by finite differences in VASP, 7 runs (81 to 86 atoms): 4,392 to 14,603 s each on 32 vCPUs (AMD EPYC, Intel Xeon).", "r²SCAN+rVV10 force constants by finite differences in VASP, 2 runs (2 to 5 atoms): 281 to 1,255 s each on 8 vCPUs (AMD EPYC, Intel Xeon).", "search for open lines to the bond with the learned potential PET-MAD and D3(BJ) (86 atoms): 310 s on 16 vCPUs (Intel Xeon).", "r²SCAN+rVV10 search for a direct attack in VASP, with the learned potential PET-MAD choosing the steps (86 atoms): 3,709 s on 32 vCPUs (Intel Xeon)."]}